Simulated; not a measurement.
{"formula": "Fe3SnV2(PO4)6", "space_group": "P1", "property": "magnetic ground state among collinear orders", "method": {"name": "r²SCAN+U (U = 2.5 eV on Fe and 1 eV on V)", "program": "dft", "known_error": "On oxides and halides with a U in our tests, it told rightly whether a magnet has a net moment or is an antiferromagnet in 158 of 184, missed measured ordered moments by 0.3 μB on average, and gave an order to 10 of 11 that really have none. Its competing phases and elements may have used any of our builds. Put on one zero, their energies agreed within 0.13 meV per atom in nine of ten, but about one magnetic run in fifty ended in another state."}, "notes": ["The moments are spins alone, and a site's is that within a sphere whose radius is about 0.4 of its atom's shortest bond.", "A label such as Fe1 counts that element's sites, in the structure's order.", "The values with spin–orbit coupling rest on a further run, with no atom moved and the spins started along c. All the others leave it out.", "The polarisation is averaged over about 0.1 eV, and is negative since it favours the spin of the negative moments.", "With a U, an order of the d orbitals can distort a crystal far more than it really does."], "caution": "Some of these results are doubtful; see the notes after them.", "structure": {"cell": {"a": 8.44, "b": 8.45, "c": 8.48, "alpha": 61.06, "beta": 61.1, "gamma": 61.2}, "sites": [["Fe", "1a", 0, 0, 0], ["Fe", "1a", 0.2087, 0.209, 0.2058], ["Fe", "1a", 0.4993, 0.5013, 0.4999], ["Sn", "1a", 0.7101, 0.7123, 0.71], ["V", "1a", 0.3532, 0.3546, 0.3529], ["V", "1a", 0.8579, 0.8598, 0.8568], ["P", "1a", 0.108, 0.808, 0.3967], ["P", "1a", 0.3056, 0.6027, 0.9042], ["P", "1a", 0.3964, 0.1095, 0.805], ["P", "1a", 0.6019, 0.9051, 0.3041], ["P", "1a", 0.8061, 0.3975, 0.107], ["P", "1a", 0.9045, 0.3072, 0.601], ["O", "1a", 0.0337, 0.8512, 0.2453], ["O", "1a", 0.1045, 0.2953, 0.4448], ["O", "1a", 0.1096, 0.7613, 0.9176], ["O", "1a", 0.1765, 0.9625, 0.3582], ["O", "1a", 0.2456, 0.0346, 0.8459], ["O", "1a", 0.2622, 0.6075, 0.4139], ["O", "1a", 0.2928, 0.4446, 0.1015], ["O", "1a", 0.3559, 0.1773, 0.96], ["O", "1a", 0.3555, 0.5362, 0.7446], ["O", "1a", 0.4128, 0.2656, 0.6058], ["O", "1a", 0.4455, 0.1038, 0.2906], ["O", "1a", 0.4598, 0.6721, 0.8708], ["O", "1a", 0.5342, 0.7466, 0.3509], ["O", "1a", 0.5991, 0.9514, 0.7908], ["O", "1a", 0.6045, 0.4132, 0.2615], ["O", "1a", 0.6706, 0.8683, 0.4595], ["O", "1a", 0.7469, 0.3564, 0.5315], ["O", "1a", 0.7618, 0.9181, 0.1089], ["O", "1a", 0.7923, 0.601, 0.9494], ["O", "1a", 0.8491, 0.2471, 0.0314], ["O", "1a", 0.8679, 0.4609, 0.672], ["O", "1a", 0.9176, 0.1102, 0.7588], ["O", "1a", 0.9487, 0.7942, 0.5986], ["O", "1a", 0.9598, 0.357, 0.1772]], "relaxed_in": "r²SCAN+U (U = 2.5 eV on Fe and 1 eV on V)", "starting_structure": "a calculated one from the Alexandria database"}, "values": {"magnetic_order": "ferrimagnetic", "kind_of_order_is_decided_in_this_method": false, "net_moment_μB_per_formula_unit": 0.0, "site_moments_μB": {"Fe1": 3.99, "Fe2": 4.0, "Fe3": -4.0, "V1": -1.84, "V2": -2.08, "O24": 0.09, "O4": 0.09, "O8": 0.09, "O11": 0.05, "O7": 0.05, "O2": 0.06, "O5": 0.08, "O20": 0.08, "O1": 0.08, "O13": -0.08, "O9": -0.08, "O17": -0.08, "O22": 0.05, "O18": 0.05, "O3": 0.05, "O6": -0.04, "O10": -0.04}, "spin_polarisation_at_fermi_level_percent": -100, "whole_band_gap_of_the_insulating_spin_eV": 3.01, "with_spin_orbit": {"sizes_of_spin_moments_μB": {"Fe": 3.99, "V": {"from": 1.84, "to": 2.08}}}, "without_it_on_the_same_k_points": {"sizes_of_spin_moments_μB": {"Fe": 3.99, "V": {"from": 1.84, "to": 2.08}}}, "list_of_orders": [{"order": "spins opposed in all of the Fe1–V2 pairs at 2.95 Å, all of the Fe3–V1 pairs at 3.02 Å and none of the Fe1–Fe2 pairs at 4.26 Å", "energy_meV_per_magnetic_atom": -16.1}, {"order": "spins opposed in all of the Fe1–V2 pairs at 2.95 Å, all of the Fe3–V1 pairs at 3.02 Å and all of the Fe1–Fe2 pairs at 4.26 Å", "energy_meV_per_magnetic_atom": -16.0}, {"order": "the ground state's order (spins opposed in all of the Fe1–V2 pairs at 2.95 Å, none of the Fe3–V1 pairs at 3.02 Å and none of the Fe1–Fe2 pairs at 4.26 Å)", "energy_meV_per_magnetic_atom": -15.9}, {"order": "Fe opposed to V (spins opposed in all of the Fe1–V2 pairs at 2.95 Å, all of the Fe3–V1 pairs at 3.02 Å and none of the Fe1–Fe2 pairs at 4.26 Å)", "energy_meV_per_magnetic_atom": -12.2}, {"order": "parallel spins", "energy_meV_per_magnetic_atom": 0}]}, "ground_state": {"method": "r²SCAN+U", "program": "dft", "energy_above_hull_meV_per_atom": 53}, "notes_on_the_results": {"notes": ["By their coarse meshes of k-points, the list's energies can be several meV off.", "The crystal's structure is within 0.1 Å of space group R3.", "The crystal's relaxation began in space group R3 with 36 atoms in the primitive cell, and didn't keep that symmetry.", "The magnetic order is undecided, since the lowest states are too close to rank with confidence. One of them has a net moment of 10.0 μB per formula unit, and the values are for another. Spins are opposed in all of the Fe1–V2 pairs at 2.91 Å and in all of the Fe2–V1 pairs at 2.99 Å.", "No state is clearly lower than this one, of those found from 45 collinear starts. The list's distances and energies, per Fe or V atom, are from rougher runs with fewer k-points, on the structure relaxed from parallel spins. With the two compared states relaxed and with the full k-points, this state lies 17.0 meV per Fe or V atom below parallel spins. The list leaves out further states, from −15.2 up.", "The electrons with a U may settle in several states, and this is the lowest that a search found in this cell. The orbitals with a U have less symmetry than the starting structure, and the atoms were free to follow. A run that starts from free atoms' orbitals, with high parallel spins, ends instead in another metallic state. That lies 6 meV per atom above the lowest state that a search of the orbitals finds, with both on a starting guess that a learned potential had relaxed and DFT hadn't.", "The ground state's Fermi level lies about 0.1 eV above a gap of about 0.4 eV, with 1 electron between them for every 36 atoms, and less than 0.1 eV below a gap of about 0.9 eV, with 1 hole between them for every 36 atoms. It is a half-metal, with its gap in the spin of the positive moments.", "The crystal comes out as a metal with its U, which suits insulators: a U favours moments, and an order of charges or orbitals that would open a gap can be missed."]}}